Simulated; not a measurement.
{"formula": "Hf6Co16Si7", "space_group": "Fm-3m", "property": "surface energy and work function", "of": {"face": "(1 1 0)", "terminations": ["2 Co, with 2 Hf at 0.42 Å beneath it as cut", "Hf2Co8Si3, with 2 Co at 1.23 Å beneath it as cut"]}, "method": {"name": "r²SCAN on a slab", "program": "dft", "known_error": "In our r²SCAN tests on four faces of Fe and Ni, work functions were 0.25 to 1.0 eV too low, and Fe's mean surface energy matched measurement; other magnets' are untested."}, "notes": ["The slab was started in the crystal's magnetic order, and no other was tried at the face.", "The surface stress is rough: in our test on one face of a metal, it went from 0.8 to 1.9 N/m with the mesh and the thickness.", "The moments are sizes, for each element's outermost atoms, however deep those lie. Each is within a sphere whose radius is about 0.4 of its atom's shortest bond, so a change in that bond at the face changes the value by that alone.", "The cut breaks 19.9 Co–Co (2.47 to 2.71 Å), 15.5 Co–Si (2.31 to 2.48 Å), 13.3 Hf–Co (2.74 to 2.79 Å), 8.9 Hf–Si (2.87 Å) and 6.6 Hf–Hf (3.31 Å) bonds per nm², for the two new faces together.", "The slab's two sides differ, so its energy and stress are their means, and any pair of numbers is in the order of the terminations.", "The slab is bare and stoichiometric. A learned potential (PET-OMat) chose its cut and starting positions, from which r²SCAN relaxed it, with its middle held. A reconstruction may have been missed, and no other thickness was tried.", "The values leave out spin–orbit coupling.", "The remaining notes are on the crystal's structure and ground state.", "r²SCAN can give a metal moments that are too large, or that the real one lacks, and can choose the wrong order."], "structure": {"cell": {"a": 11.3}, "sites": [["Hf", "24e", 0.293, 0, 0], ["Co", "32f", 0.1197, 0.1197, 0.1197], ["Co", "32f", 0.3272, 0.3272, 0.3272], ["Si", "4a", 0, 0, 0], ["Si", "24d", 0, 0.25, 0.25]], "relaxed_in": "r²SCAN", "starting_structure": "a calculated one from the Materials Project", "slab": {"atoms": 87, "thickness_A": 12.0, "surface_cell": {"a": 7.99, "b": 11.3, "gamma": 90.0}}}, "values": {"mean_surface_energy_J_per_m2": 2.47, "work_function_eV": [4.31, 4.41], "mean_tensile_surface_stress_averaged_over_directions_N_per_m": 1.8, "outer_atoms_move_out_from_slab_middle_A": [{"Co": -0.14}, {"Hf": -0.1, "Co": -0.04, "Si": -0.04}], "moment_within_spheres_of_topmost_atoms_μB": [{"Co": 1.19}, {"Co": 1.39}], "their_moment_within_spheres_in_the_crystal_μB": [{"Co": 1.13}, {"Co": {"least": 0.74, "greatest": 1.13}}]}, "ground_state": {"method": "r²SCAN", "program": "dft", "energy_above_hull_meV_per_atom": 0, "magnetic_order": "antiferromagnetic"}, "notes_on_the_results": {"notes": ["Another cut of this face gives 2.53 J/m², as the mean of its two sides."]}, "run_times": {"this_property": ["The learned potential PET-OMat, first guess at the structure, which DFT may not use (29 atoms): 9 s on 4 vCPUs (AMD EPYC).", "The learned potential PET-OMat, screening and relaxations of candidate slabs, 3 runs (at most 96 atoms): from 33 s (1 face) to 87 s (4 faces) on 16 vCPUs, summing to 3.0 min.", "r²SCAN relaxation in a fixed cell, 5 runs (spin-polarised, cell with vacuum, 6 steps): from 3.1 min (58 atoms, 25 k-points) to 12 min (87 atoms, 20 k-points) on 16 vCPUs (Intel Xeon), summing to 33 min.", "r²SCAN relaxation in a fixed cell (87 atoms, 20 k-points, spin-polarised, cell with vacuum, 6 steps): 30 s on one H100 GPU.", "r²SCAN single point, 7 runs (spin-polarised): from 4.3 min (58 atoms, 49 k-points, cell with vacuum) to 10 min (87 atoms, 35 k-points, cell with vacuum) on 16 vCPUs, summing to 48 min.", "r²SCAN single point, 2 runs (spin-polarised): 11 s (29 atoms, 490 k-points) and 20 s (87 atoms, 35 k-points, cell with vacuum) on one H100 GPU.", "Together these used 22 vCPU-hours and 60 s of an H100.", "These runs were for 6 cuts of its faces together."]}}